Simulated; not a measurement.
{"formula": "Ti4SnTe8", "space_group": "R-3m", "property": "band gap", "method": {"name": "HSE06, without phonons or spin–orbit coupling", "program": "dft", "known_error": "In our tests HSE06 left no gap in two magnets that are measured to have one of about 1 eV or more."}, "notes": ["The calculation keeps the crystal's symmetry, so it could miss a gap that needs orbitals or charges to order, or atoms to pair.", "The remaining notes are on the crystal's structure and ground state.", "r²SCAN+rVV10 can give a metal moments that are too large, or that the real one lacks, and can choose the wrong order."], "caution": "The crystal's structure or ground state is in some doubt; see the notes after the results.", "values": {"band_gap_eV": 0.0, "sizes_of_the_largest_moments_within_atomic_spheres_μB": {"Ti": 0.71}}, "structure": {"cell": {"a": 7.724, "c": 22.218}, "sites": [["Ti", "3a", 0, 0, 0], ["Ti", "9e", 0.5, 0, 0], ["Sn", "3b", 0, 0, 0.5], ["Te", "6c", 0, 0, 0.2577], ["Te", "18h", 0.1645, 0.8355, 0.0756]], "relaxed_in": "r²SCAN+rVV10", "starting_structure": "a calculated one from the Alexandria database"}, "ground_state": {"method": "r²SCAN+rVV10", "program": "dft", "energy_above_hull_meV_per_atom": 64, "band_gap_eV": 0.0, "band_gap_with_spin_orbit_eV": 0.0, "magnetic_order": "ferromagnetic", "kind_of_order_is_decided_in_this_method": false}, "notes_on_the_results": {"notes": ["Neither spin has a gap at the Fermi level in HSE06.", "The remaining notes are on the crystal's structure and ground state.", "The magnetic order is undecided, since the lowest states are too close to rank with confidence."]}, "run_times": {"this_property": ["HSE06 single point with band energies (13 atoms, 50 k-points, bands at 8 k-points, spin-polarised): 3.2 min on 16 vCPUs (AMD EPYC).", "HSE06 single point with band energies (13 atoms, 50 k-points, bands at 8 k-points, spin-polarised): 2.6 min on 32 vCPUs (AMD EPYC).", "PBEsol+U single point, 3 runs (13 atoms, 2×2×2 k-mesh, spin-polarised): 14 s to 1.9 min each on 4 vCPUs (AMD EPYC), summing to 2.4 min.", "PBEsol+U search for the lowest filling of the orbitals (13 atoms, 2×2×2 k-mesh, spin-polarised, light settings): 9.5 min on 4 vCPUs (AMD EPYC).", "PBEsol+U single point, 5 runs (13 atoms, 2×2×2 k-mesh, spin-polarised): 13 to 53 s each on 4 vCPUs (AMD EPYC), summing to 2.2 min.", "Together these used 3.2 vCPU-hours."]}}